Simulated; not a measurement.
{"formula": "Cu2CdGeTe2S2", "space_group": "Fmm2", "property": "infrared spectrum", "method": {"name": "r²SCAN, from the harmonic vibrations at Γ and the Born charges", "program": "dft", "known_error": "In our tests of r²SCAN on 200 measured infrared and Raman lines of 41 crystals, half of the frequencies were within 1.6% and nine in ten within 7%, soft ones worst, but no intensity was compared with a measurement."}, "notes": ["By symmetry, the optical modes are 3A2, seen in Raman spectra alone; and 6A1 + 6B1 + 6B2, seen in both Raman and infrared spectra.", "Only a few kinds of bond are examined in naming a mode's motion, so it may also stretch others.", "The lines are at their harmonic, transverse frequencies. Stability away from Γ wasn't calculated. Intensities are areas, averaged over directions and for a mole of the formula as it's written. A relative one has the largest as 100, and is null where symmetry forbids the line. Brackets give the direction of the field that is absorbed. Only the main shares of the kinetic energy are given.", "The values leave out spin–orbit coupling.", "The remaining notes are on the crystal's structure and ground state.", "r²SCAN puts Cu's and Ag's filled d levels too high, so such a compound's gap is typically 0.6 to 1.1 eV too narrow, and can close."], "caution": "Some of these results are doubtful; see the notes after them.", "values": {"infrared_active_lines": 18, "strongest_line_cm-1": null}, "structure": {"cell": {"a": 8.24, "b": 8.286, "c": 11.227}, "sites": [["Cu", "8b", 0.25, 0.25, 0], ["Cd", "4a", 0, 0, 0.2054], ["Ge", "4a", 0, 0, 0.716], ["Te", "8c", 0, 0.2394, 0.8628], ["S", "8d", 0.2224, 0, 0.5915]], "relaxed_in": "r²SCAN", "starting_structure": "a calculated one from the Open Quantum Materials Database"}, "ground_state": {"method": "r²SCAN", "program": "dft", "energy_above_hull_meV_per_atom": 64, "magnetic_order": "none"}, "notes_on_the_results": {"notes": ["In r²SCAN the least direct gap is only 0.23 eV, under our limit of 0.3 eV, below which the response to a field may not be converged. So the spectrum's numbers are only as calculated, and none but the number of lines counts as a value.", "The second strongest line, at 229 cm⁻¹, is 80% as strong as the strongest, so a small error could make them change places.", "The Born charges, as means over directions and each element's atoms, are 0.89 for Cu, 2.45 for Cd, 2.68 for Ge, −1.28 for Te and −2.18 for S. A line's dipole needn't follow from the mean Born charges, since their principal values run from −1.87 to −0.55 for Te and from −3.18 to −1.58 for S.", "The highest longitudinal wave lies at 325 cm⁻¹."]}, "run_times": {"this_property": ["r²SCAN DFPT Γ-point phonons, permittivity and Born charges with their ground state (8 atoms, 200 k-points, further k-points of its own for the field's response): 1.7 min on 16 vCPUs (AMD EPYC)."]}}